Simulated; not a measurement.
{"formula": "Y3Hf3Rh9Si2", "space_group": "P-62m", "property": "electric field gradients and quadrupole couplings", "method": {"name": "r²SCAN", "program": "dft", "known_error": "In our tests on 74 crystals, 83 quadrupole couplings of various elements lay typically 10% from the measured ones, and within 25% four times in five, though small ones can be far off."}, "notes": ["The gradients are for atoms at rest. Vzz is the tensor's principal value of largest size. A coupling is the size of eQVzz/h, for the isotope's tabulated quadrupole moment Q (Stone, IAEA, INDC(NDS)-0833, 2021). A site's number counts its element's sites in the structure's order.", "Spin–orbit coupling is left out, which can move the gradients at and beside Hf. In our tests it moved some heavy elements' by next to nothing, and Bi's in Bi₂Se₃ by over half."], "caution": "Some of these results are doubtful; see the notes after them.", "values": {"sites": {"Y": {"Vzz_1e21_V_per_m2": 2.64, "asymmetry": 0.56}, "Hf": {"Vzz_1e21_V_per_m2": -8.45, "asymmetry": 0.78, "Vzz_axis": "along c", "isotope": "177Hf", "quadrupole_coupling_size_MHz": 689, "highest_NQR_line_MHz": 138}, "Rh1": {"Vzz_1e21_V_per_m2": -14.1, "asymmetry": 0.98}, "Rh2": {"Vzz_1e21_V_per_m2": 5.85, "asymmetry": 0.42}, "Si": {"Vzz_1e21_V_per_m2": -1.26, "asymmetry": 0.0}}}, "structure": {"cell": {"a": 9.847, "c": 3.462}, "sites": [["Y", "3f", 0.4096, 0, 0], ["Hf", "3f", 0.7688, 0, 0], ["Rh", "3g", 0.1632, 0, 0.5], ["Rh", "6k", 0.186, 0.705, 0.5], ["Si", "2c", "1/3", "2/3", 0]], "relaxed_in": "r²SCAN", "starting_structure": "a guess, made by putting other elements into another crystal's structure, and relaxing or resizing it with learned potentials"}, "ground_state": {"method": "r²SCAN", "program": "dft", "energy_above_hull_meV_per_atom": 0, "magnetic_order": "none"}, "notes_on_the_results": {"notes": ["At Y, Rh1, Rh2 and Si, a coarser mesh of k-points may change the gradient by up to a quarter, or by 0.04 × 10²¹ V/m² where it is small.", "Where the asymmetry is near 1, Vzz's sign and axis say little."]}, "run_times": {"this_property": ["r²SCAN single point with electric field gradients (17 atoms, 882 k-points): 34 s on 16 vCPUs (AMD EPYC).", "r²SCAN single point with electric field gradients (17 atoms, 350 k-points): 59 s on 4 vCPUs (AMD EPYC).", "Together these used 13 vCPU-minutes."]}}